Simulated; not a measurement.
{"formula": "C7H13Cl2N3O2", "space_group": "P2_1", "property": "effective masses", "method": {"name": "r²SCAN+rVV10 without spin–orbit coupling or phonons, as the bare bands' conductivity masses, averaged over each edge's carriers at 300 K", "program": "The DFT code and BoltzTraP2 26.3.1"}, "notes": ["A carrier's mass is the harmonic mean over directions.", "The distance to the next band is the least at one k-point, among the states within 0.1 eV of the edge.", "A density-of-states mass gives the effective density of states at 300 K, and can lie under the conductivity mass where a band isn't parabolic.", "Values are capped at 50 mₑ. A heavier mass is only rough, and the interpolation's noise can make it far too light.", "Coordinates of k are in the reciprocal axes of the conventional cell.", "The remaining notes are on the crystal's structure and ground state.", "In a crystal of molecules, the gap in r²SCAN+rVV10 was typically 35 to 45% narrower than by G₀W₀ in our tests."], "values": {"electron_mass_mₑ": 5.8, "electron_masses_by_direction_mₑ": {"along [101]": 4.1, "along b": 4.5, "at 6° from [10−1]": 20}, "electron_density_of_states_mass_mₑ": 5.2, "effective_density_of_conduction_states_at_300_K_per_cm3": 3e+20, "conduction_bottom_at": "Γ", "distance_to_the_next_conduction_band_eV": 0.11, "hole_mass_mₑ": 13, "hole_masses_by_direction_mₑ": {"along b": 7.5, "along [101]": 13, "at 8° from [10−1]": "over 50"}, "hole_density_of_states_mass_mₑ": 11, "effective_density_of_valence_states_at_300_K_per_cm3": 8.6e+20, "valence_top_at": "zone-boundary point k = (0, 0, 0.5)", "distance_to_the_next_valence_band_eV": 0.0}, "structure": {"cell": {"a": 8.214, "b": 6.837, "c": 9.307, "beta": 94.08}, "sites": [["C", "2a", 0.0421, 0, 0.2578], ["C", "2a", 0.0532, 0.309, 0.769], ["C", "2a", 0.1919, 0.9693, 0.3535], ["C", "2a", 0.2153, 0.3455, 0.8522], ["C", "2a", 0.3408, 0.9203, 0.5582], ["C", "2a", 0.3516, 0.9594, 0.3234], ["C", "2a", 0.3542, 0.3771, 0.0791], ["H", "2a", 0.03, 0.0494, 0.8804], ["H", "2a", 0.038, 0.6053, 0.6946], ["H", "2a", 0.104, 0.7265, 0.0708], ["H", "2a", 0.0763, 0.0606, 0.1557], ["H", "2a", 0.0813, 0.2464, 0.6659], ["H", "2a", 0.0832, 0.9369, 0.552], ["H", "2a", 0.1302, 0.6045, 0.2323], ["H", "2a", 0.3241, 0.3616, 0.1905], ["H", "2a", 0.3728, 0.8978, 0.6715], ["H", "2a", 0.4081, 0.9693, 0.2229], ["H", "2a", 0.4032, 0.5219, 0.0588], ["H", "2a", 0.4411, 0.2665, 0.0499], ["H", "2a", 0.4337, 0.4233, 0.5328], ["O", "2a", 0.2013, 0.3511, 0.9938], ["O", "2a", 0.3407, 0.3695, 0.7945], ["N", "2a", 0.046, 0.6648, 0.1564], ["N", "2a", 0.1893, 0.9432, 0.5], ["N", "2a", 0.441, 0.93, 0.4522], ["Cl", "2a", 0.1843, 0.4511, 0.431], ["Cl", "2a", 0.2253, 0.8621, 0.9082]], "relaxed_in": "r²SCAN+rVV10", "starting_structure": "a measured one from the Crystallography Open Database"}, "ground_state": {"method": "r²SCAN+rVV10", "program": "dft", "energy_above_hull_meV_per_atom": 182, "magnetic_order": "none"}, "notes_on_the_results": {"notes": ["Holes, whose edge lies at the zone-boundary point k = (0, 0, 0.5): 7.53 mₑ along b, 12.9 along [101] and 80 at 8° from [10−1], with a harmonic mean of 13.4. Their density-of-states mass, with all bands and valleys, is 10.5 mₑ. At the edge's own wavevector, the next band lies 0.14 eV lower. Among the states within 0.1 eV of the edge, that vertical distance falls to zero.", "The remaining notes are on the crystal's structure and ground state.", "Its volume ends 6% smaller than in the measured structure from which it began. The calculation leaves out thermal and zero-point expansion."], "on_the_method": {"known_error": "We have no test on crystals of molecules or on bands as narrow as its electrons' and holes', whose masses depend strongly on the functional, and whose real carriers often hop as small polarons."}}, "run_times": {"this_property": ["r²SCAN+rVV10 single point with band energies, 5 runs (54 atoms, 24 k-points): from 22 s (bands at 39 k-points) to 75 s (bands at 320 k-points) on 16 vCPUs (AMD EPYC), summing to 4.0 min.", "BoltzTraP2, band interpolation and Boltzmann transport (54 atoms, 13 bands, 309 irreducible k-points): 6 s on 4 vCPUs (AMD EPYC).", "Together these used 65 vCPU-minutes."]}}